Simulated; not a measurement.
{"series": "Guests making the same hops into vacancies of amorphous W₃₉Si₂₃N₃₈, in which only the guest changes", "guest": "Pt", "host": "amorphous W₃₉Si₂₃N₃₈", "what": "One Pt atom on a site of W, hopping into a vacancy of that site's element beside it. A real glass needn't diffuse by vacancies, which can close up, above all when it's warm.", "method": "Plane-wave PAW DFT in our DFT code, in neutral cells at the host's own lattice, with a Gaussian smearing of 0.1 eV and no vibrational terms. r²SCAN relaxed the atoms to about 0.025 eV/Å, and ran climbing-image elastic bands to 0.06, at the one k-point (¼, ¼, ¼) and without the program's default test that a top has only one unstable direction. Its energies are single points with a search for lower electronic states, on a shifted 2×2×2 mesh, with a smooth cutoff centred on 570 eV, and are extrapolated to no smearing. PBEsol and RPBE have the same structures, scaled to the host's volume in that functional, with no relaxation or search of their own, so a very low barrier can come out negative. They start from r²SCAN's state, or for a foreign guest from V to Ni afresh, with a moment on it.", "search": "The learned potential PET-MAD-S 1.6 tried 24 random vacancies, each with up to three of its nearest like atoms. 21 stayed open at both ends of a hop with a barrier, and each took its easiest such hop. r²SCAN ran 12 of them for the host's own atom, and these are among those that it confirmed. So they aren't a fair sample of all its sites, and probably favour that atom over a guest. A guest starts from that atom's band. The potential also relaxed three bowed paths for it, and r²SCAN ran the lowest that went another way, if that was about as low. Other neighbours' hops, and the vacancy's way back round the guest, weren't tried.", "definitions": "The substitution energy is that of exchanging a host atom for the guest, with both elements as reservoirs. It and the binding count from any lower state to which the host relaxed once its atom was put back (host_settled_by_eV). A vacancy's formation energy is against its own element too. The binding is positive where the guest makes the vacancy cheaper to form. The barrier is the path's top over its start. The activation over the host's own atom is the guest's barrier, less that atom's on the same hop and less the binding. An element's reference is its crystal, relaxed in each functional: face-centred cubic Pt; body-centred cubic W. A rate is (kT/h) exp(−barrier/kT), with that prefactor assumed, for a guest that is already at the start. It ignores the hop back, and so is no rate of diffusion. Neighbours lie within 0.45 Å of the sum of the two covalent radii. Charges and volumes are Bader's, and are null where the program warned of unstable basins at or beside the guest, and for Be, whose charges proved erratic. Moments are Hirshfeld's, and in a host that is otherwise no magnet a small one on the cell alone may be an artefact. atoms_near lists those within 3.6 Å of the guest, by their x, y and z from it in Å. band is at the one k-point, and gives each image's distance of the guest from its start in Å, and its energy in eV. Of the other bands, an unfinished one was usually stopped as too high, so its top is no saddle, and one to no well ends under 0.05 eV below its top. band's_warnings are the program's own codes. estimated_change_at_a_relaxed_volume_eV comes from the pressures and the bulk modulus, and isn't included in any value.", "lab_check": "This sort of host hasn't been checked. In metallic glasses, changes between guests in the main method's mean activation over the host's own atom missed those in measured activation energies of diffusion by 105% of their size.", "known_errors": "Sites differ, and one guest's barriers in one host scatter by a median 60% of their mean. A missed path leaves a barrier too high. Twice as many bowed paths from another seed moved 48 barriers by a mean of 0.000 eV (0.0% of their mean size). Going from the one k-point to the mesh moved 1309 barriers of voids and vacancies by a mean of 0.05 eV (5% of their mean size), and a 3×3×3 mesh then moved 16 voids' barriers by a mean of 0.02 eV (1% of their mean size). VASP's r²SCAN, on the same structures, differed from 23 barriers by a mean of 0.005 eV (0.5% of their mean size). The test of a top's order left 13 voids' barriers unchanged, 12 of them in metallic glasses. Three more, in trial cells of nitrides, gave no comparison, as the repeat found a lower start. No larger cell was tried.", "the_host": {"cells": "3 periodic cells with no surface, chosen from four or five for a low energy and no strong Bragg peak, though so small a cell can be partly ordered or demixed. Learned potentials quenched them from the melt (NEP89, under 1 GPa, at about 7 and 30 K/ps), with springs to keep hot anions from pairing. The learned PET-MAD-S 1.6 annealed each briefly and kept whichever of 330 or more local disturbances, swaps of unlike atoms among them, lowered it, and r²SCAN relaxed it to about zero stress. Such a glass can still settle further, and a deposited film can be more porous, less pure or crystalline.", "atoms_in_a_cell": {"N": 43, "Si": 26, "W": 43}, "in_r²SCAN_without_spin": {"density_g_cm3": 10.99, "one_cell's_rough_bulk_modulus_GPa": 190, "states_at_the_Fermi_level_per_eV_and_atom": 0.27, "mean_Bader_charges_e": {"N": -1.89, "Si": 1.61, "W": 0.91}}}, "over_the_hops": {"on_W_sites": {"substitution_energy_eV": {"count": 4, "mean": {"r²SCAN": -0.23, "PBEsol": -0.08, "RPBE": -0.24}, "r²SCAN's_range": [-0.87, 0.44], "r²SCAN's_standard_error": 0.32, "methods'_agreement_beyond_0.05_eV": {"on_each_member's_sign": {"agree": 4, "disagree": 0}, "on_each_pair's_order": {"agree": 5, "disagree": 0, "too_close_to_tell": 1}}}, "binding_to_the_vacancy_eV": {"count": 2, "mean": {"PBEsol": 0.05, "RPBE": 0.17}, "r²SCAN's_range": [1.01], "r²SCAN's_standard_error": 0.9, "methods'_agreement_beyond_0.05_eV": {"on_each_member's_sign": {"agree": 2, "disagree": 0}, "on_each_pair's_order": {"agree": 1, "disagree": 0}}}, "barrier_eV": {"count": 4, "mean": {"PBEsol": 1.26, "RPBE": 1.16}, "r²SCAN's_range": [2.53], "r²SCAN's_standard_error": 0.42, "methods'_agreement_beyond_0.05_eV": {"on_each_member's_sign": {"agree": 4, "disagree": 0}, "on_each_pair's_order": {"agree": 6, "disagree": 0}}}, "activation_over_the_host's_own_atom_eV": {"count": 2, "mean": {"r²SCAN": -0.31, "PBEsol": -0.26, "RPBE": -0.35}, "r²SCAN's_range": [-0.63, 0.01], "r²SCAN's_standard_error": 0.32, "methods'_agreement_beyond_0.05_eV": {"on_each_member's_sign": {"agree": 1, "disagree": 0, "too_close_to_tell": 1}, "on_each_pair's_order": {"agree": 1, "disagree": 0}}}}}, "hops": [{"hop": 1, "cell": 1, "between_sites_of": "W", "no_binding": "The guest's places with and without the vacancy are 1.6 Å apart, so the difference between two sites might count as binding.", "barrier_eV": {"r²SCAN": 0.91, "PBEsol": 0.91}, "end_over_start_eV": {"r²SCAN": 0.24, "PBEsol": 0.3, "RPBE": 0.22}, "substitution_energy_eV": {"r²SCAN": -0.69, "PBEsol": -0.52, "RPBE": -0.71}, "barrier_of_the_host's_own_atom_eV": {"r²SCAN": 1.34, "PBEsol": 1.42, "RPBE": 1.16}, "vacancy's_formation_energy_with_no_guest_eV": {"PBEsol": 0.91, "RPBE": 0.62}, "log10_of_the_hop's_rate_per_s": {"100 °C": {"r²SCAN": 0.6, "PBEsol": 0.6, "RPBE": 2.3, "spread": 1.7}, "400 °C": {"r²SCAN": 6.3, "PBEsol": 6.3, "RPBE": 7.3, "spread": 1.0}}, "in_r²SCAN": {"with_no_vacancy": {"distance_from_the_site_Å": 0.9, "neighbours": {"N": {"count": 1, "shortest_Å": 2.04, "mean_Å": 2.04}, "Si": {"count": 2, "shortest_Å": 2.4, "mean_Å": 2.56}, "W": {"count": 6, "shortest_Å": 2.81, "mean_Å": 2.94}}, "charge_e": -0.58, "volume_Å³": 19.5, "moment_μB": 0.0}, "at_the_start": {"neighbours": {"N": {"count": 1, "shortest_Å": 2.1, "mean_Å": 2.1}, "Si": {"count": 2, "shortest_Å": 2.43, "mean_Å": 2.49}, "W": {"count": 6, "shortest_Å": 2.78, "mean_Å": 2.94}}, "charge_e": -0.7, "volume_Å³": 21.2, "moment_μB": 0.0}, "at_the_top": {"neighbours": {"N": {"count": 1, "shortest_Å": 2.12, "mean_Å": 2.12}, "Si": {"count": 2, "shortest_Å": 2.34, "mean_Å": 2.54}, "W": {"count": 7, "shortest_Å": 2.77, "mean_Å": 3.06}}, "charge_e": -0.69, "volume_Å³": 21.1, "moment_μB": 0.0}, "moving_most_across_the_top": "the guest", "at_the_end": {"neighbours": {"N": {"count": 2, "shortest_Å": 2.29, "mean_Å": 2.32}, "Si": {"count": 2, "shortest_Å": 2.38, "mean_Å": 2.41}, "W": {"count": 8, "shortest_Å": 2.77, "mean_Å": 2.96}}, "charge_e": -0.86, "volume_Å³": 19.1, "moment_μB": 0.0}, "jump_Å": 1.69, "neighbours_left_behind": 4, "other_atoms_that_moved_over_1_Å": [], "band": [[0.0, 0.0], [0.1, 0.09], [0.4, 0.45], [0.9, 0.85], [1.2, 0.63], [1.6, 0.27], [1.7, 0.19]], "moved_with_spin": false, "rise_in_the_cell's_pressure_from_start_to_top_GPa": 0.63, "estimated_change_at_a_relaxed_volume_eV": {"barrier": -0.01}}}, {"hop": 2, "cell": 1, "between_sites_of": "W", "substitution_energy_eV": {"r²SCAN": -0.87, "PBEsol": -0.67, "RPBE": -0.75}, "activation_over_the_host's_own_atom_eV": {"r²SCAN": 0.01, "PBEsol": -0.01, "RPBE": -0.11}, "barrier_of_the_host's_own_atom_eV": {"r²SCAN": 1.41, "PBEsol": 1.29, "RPBE": 1.21}, "log10_of_the_hop's_rate_per_s": {"100 °C": {"r²SCAN": 4.5, "PBEsol": 5.9, "RPBE": 6.8, "spread": 2.3}, "400 °C": {"r²SCAN": 8.5, "PBEsol": 9.2, "RPBE": 9.8, "spread": 1.3}}, "in_r²SCAN": {"with_no_vacancy": {"distance_from_the_site_Å": 0.6, "neighbours": {"N": {"count": 2, "shortest_Å": 2.06, "mean_Å": 2.06}, "Si": {"count": 1, "shortest_Å": 2.39, "mean_Å": 2.39}, "W": {"count": 5, "shortest_Å": 2.77, "mean_Å": 3.04}}, "charge_e": -0.33, "volume_Å³": 20.7, "moment_μB": 0.0}, "at_the_start": {"neighbours": {"N": {"count": 2, "shortest_Å": 1.98, "mean_Å": 2.03}, "Si": {"count": 2, "shortest_Å": 2.39, "mean_Å": 2.63}, "W": {"count": 4, "shortest_Å": 2.71, "mean_Å": 3.08}}, "charge_e": -0.23, "volume_Å³": 21.1, "moment_μB": 0.0}, "at_the_top": {"neighbours": {"N": {"count": 2, "shortest_Å": 2.01, "mean_Å": 2.26}, "Si": {"count": 1, "shortest_Å": 2.33, "mean_Å": 2.33}, "W": {"count": 4, "shortest_Å": 2.89, "mean_Å": 3.01}}, "charge_e": -0.47, "volume_Å³": 22.0, "moment_μB": 0.0, "atoms_near": "N 1.85 0.76 -0.24; Si -1.96 -0.05 1.26; N 0.28 -2.48 -0.26; N -1.86 1.84 -1.17; W 2.46 -0.58 -1.41; W -0.23 1.22 2.64; W 0.22 -1.91 -2.25; Si 1.83 -2.28 0.72; Si -1.39 -2.75 -0.17; N -2.12 -1.85 1.28; N -1.02 2.79 1.33; W -0.80 1.26 -2.90; N -1.99 -2.06 -1.69; Si -1.46 3.25 -0.32"}, "moving_most_across_the_top": "the guest", "at_the_end": {"neighbours": {"N": {"count": 1, "shortest_Å": 2.14, "mean_Å": 2.14}, "Si": {"count": 4, "shortest_Å": 2.36, "mean_Å": 2.53}, "W": {"count": 4, "shortest_Å": 2.74, "mean_Å": 2.95}}, "volume_Å³": 22.6, "moment_μB": 0.0}, "jump_Å": 3.19, "neighbours_left_behind": 6, "other_atoms_that_moved_over_1_Å": [], "band": [[0.0, 0.0], [0.3, 0.35], [0.8, 0.64], [1.3, 0.58], [1.7, 0.16], [1.9, -0.18], [2.5, -0.52], [2.9, -1.29], [3.1, -1.1], [3.2, -1.11], [3.2, -1.24]], "band's_warnings": ["neb_end_point"], "moved_with_spin": false, "rise_in_the_cell's_pressure_from_start_to_top_GPa": 0.14, "estimated_change_at_a_relaxed_volume_eV": {"barrier": 0.0}}}, {"hop": 3, "cell": 2, "between_sites_of": "W", "barrier_eV": {"r²SCAN": 1.31, "PBEsol": 1.12, "RPBE": 0.99}, "end_over_start_eV": {"r²SCAN": 0.09, "PBEsol": -0.14, "RPBE": -0.06}, "substitution_energy_eV": {"r²SCAN": 0.18, "PBEsol": 0.31, "RPBE": 0.14}, "binding_to_the_vacancy_eV": {"r²SCAN": 1.01, "PBEsol": 0.87, "RPBE": 0.98}, "activation_over_the_host's_own_atom_eV": {"r²SCAN": -0.63, "PBEsol": -0.52, "RPBE": -0.6}, "barrier_of_the_host's_own_atom_eV": {"r²SCAN": 0.93, "PBEsol": 0.76, "RPBE": 0.6}, "vacancy's_formation_energy_with_no_guest_eV": {"r²SCAN": 1.03, "PBEsol": 1.45, "RPBE": 1.05}, "log10_of_the_hop's_rate_per_s": {"100 °C": {"r²SCAN": -4.7, "PBEsol": -2.2, "RPBE": -0.4, "spread": 4.3}, "400 °C": {"r²SCAN": 3.4, "PBEsol": 4.8, "RPBE": 5.8, "spread": 2.4}}, "in_r²SCAN": {"with_no_vacancy": {"distance_from_the_site_Å": 0.5, "neighbours": {"N": {"count": 1, "shortest_Å": 2.4, "mean_Å": 2.4}, "Si": {"count": 3, "shortest_Å": 2.4, "mean_Å": 2.49}, "W": {"count": 8, "shortest_Å": 2.67, "mean_Å": 3.01}}, "charge_e": -1.05, "volume_Å³": 19.3, "moment_μB": 0.0}, "at_the_start": {"neighbours": {"Si": {"count": 3, "shortest_Å": 2.37, "mean_Å": 2.42}, "W": {"count": 6, "shortest_Å": 2.82, "mean_Å": 3.03}}, "charge_e": -1.26, "volume_Å³": 22.0, "moment_μB": 0.0, "atoms_near": "Si 2.33 0.36 0.25; Si 0.81 -0.88 -2.10; Si -2.49 0.12 -0.03; N 0.94 0.94 2.38; W 0.77 -2.71 -0.20; W -1.56 -1.71 -1.72; W 0.37 2.60 1.49; W 1.35 -1.03 2.53; N -0.21 2.25 -2.07; W -1.39 0.75 -2.67; W -1.03 0.70 3.08; N 2.71 2.04 0.36; W -2.38 2.27 1.30; N 1.86 -2.67 1.50"}, "at_the_top": {"neighbours": {"Si": {"count": 1, "shortest_Å": 2.31, "mean_Å": 2.31}, "W": {"count": 7, "shortest_Å": 2.73, "mean_Å": 3.02}}, "charge_e": -0.94, "volume_Å³": 21.3, "moment_μB": 0.0}, "moving_most_across_the_top": "the guest", "at_the_end": {"neighbours": {"N": {"count": 1, "shortest_Å": 2.1, "mean_Å": 2.1}, "Si": {"count": 2, "shortest_Å": 2.46, "mean_Å": 2.47}, "W": {"count": 7, "shortest_Å": 2.73, "mean_Å": 2.94}}, "charge_e": -0.93, "volume_Å³": 20.3, "moment_μB": 0.0}, "jump_Å": 2.19, "neighbours_left_behind": 4, "other_atoms_that_moved_over_1_Å": [], "band": [[0.0, 0.0], [0.1, 0.31], [0.2, 0.26], [0.4, 0.34], [0.7, 0.74], [1.2, 1.32], [1.7, 0.79], [2.0, 0.23], [2.2, 0.1]], "moved_with_spin": false, "rise_in_the_cell's_pressure_from_start_to_top_GPa": 0.76, "estimated_change_at_a_relaxed_volume_eV": {"barrier": -0.01}}}, {"hop": 4, "cell": 3, "between_sites_of": "W", "no_binding": "Beside the vacancy the guest led to an arrangement that is lower for the host's own atom too, and that gain would count as binding.", "doubts": ["Some of these results are doubtful; see the notes after them."], "barrier_eV": {"r²SCAN": 2.53, "PBEsol": 2.49, "RPBE": 2.42}, "end_over_start_eV": {"r²SCAN": 1.81, "PBEsol": 1.87, "RPBE": 1.75}, "substitution_energy_eV": {"r²SCAN": 0.44, "PBEsol": 0.56, "RPBE": 0.35}, "barrier_of_the_host's_own_atom_eV": {"r²SCAN": 2.19, "PBEsol": 2.25, "RPBE": 2.16}, "log10_of_the_hop's_rate_per_s": {"100 °C": {"r²SCAN": -21.3, "PBEsol": -20.8, "RPBE": -19.8, "spread": 1.5}, "400 °C": {"r²SCAN": -5.8, "PBEsol": -5.5, "RPBE": -5.0, "spread": 0.8}}, "in_r²SCAN": {"with_no_vacancy": {"distance_from_the_site_Å": 0.4, "neighbours": {"N": {"count": 1, "shortest_Å": 2.16, "mean_Å": 2.16}, "Si": {"count": 2, "shortest_Å": 2.39, "mean_Å": 2.51}, "W": {"count": 6, "shortest_Å": 2.67, "mean_Å": 2.84}}, "charge_e": -1.01, "volume_Å³": 19.2, "moment_μB": 0.0}, "at_the_start": {"neighbours": {"N": {"count": 1, "shortest_Å": 2.19, "mean_Å": 2.19}, "Si": {"count": 2, "shortest_Å": 2.38, "mean_Å": 2.4}, "W": {"count": 6, "shortest_Å": 2.69, "mean_Å": 2.89}}, "charge_e": -1.2, "volume_Å³": 20.4, "moment_μB": 0.0}, "at_the_top": {"neighbours": {"N": {"count": 2, "shortest_Å": 2.04, "mean_Å": 2.2}, "Si": {"count": 2, "shortest_Å": 2.27, "mean_Å": 2.42}, "W": {"count": 2, "shortest_Å": 2.57, "mean_Å": 2.64}}, "charge_e": -0.52, "volume_Å³": 20.5, "moment_μB": 0.0}, "moving_most_across_the_top": "the guest", "at_the_end": {"neighbours": {"N": {"count": 2, "shortest_Å": 1.96, "mean_Å": 2.04}, "Si": {"count": 1, "shortest_Å": 2.33, "mean_Å": 2.33}, "W": {"count": 4, "shortest_Å": 2.6, "mean_Å": 2.84}}, "charge_e": -0.29, "volume_Å³": 19.3, "moment_μB": 0.0}, "jump_Å": 2.32, "neighbours_left_behind": 5, "other_atoms_that_moved_over_1_Å": ["N 1.6"], "band": [[0.0, 0.0], [0.0, 0.25], [0.1, 0.56], [0.3, 0.85], [0.3, 1.3], [0.3, 1.55], [0.6, 1.9], [1.1, 2.24], [1.6, 2.57], [2.1, 2.1], [2.3, 1.76]], "moved_with_spin": false, "rise_in_the_cell's_pressure_from_start_to_top_GPa": 0.82, "estimated_change_at_a_relaxed_volume_eV": {"barrier": 0.0}}, "notes_on_the_results": {"doubts": ["At the start, a host atom lies over 1 Å from its place in the hop of the host's own atom."]}}], "run_times": ["r²SCAN relaxations and elastic bands in our DFT code, for a hop into a vacancy, 4 runs (111 atoms): 34 to 45 s each on one H200.", "searches for lower electronic states, and single points in r²SCAN, PBEsol and RPBE, in our DFT code, 7 runs (111 to 112 atoms): 599 to 3,858 s each on 16 vCPUs (AMD EPYC, Intel Xeon).", "a search for paths on the learned potential PET-MAD-S 1.6, 4 runs (111 atoms): 382 to 947 s each on 4 vCPUs (AMD EPYC, Intel Xeon).", "r²SCAN relaxations and elastic bands in our DFT code, for a hop into a vacancy, 4 runs (111 atoms): 28 to 67 s each on one H100.", "searches for lower electronic states, and single points in r²SCAN, PBEsol and RPBE, in our DFT code, 9 runs (111 to 112 atoms): 31 to 114 s each on one H100.", "r²SCAN relaxations in our DFT code, of a guest on the host's site, 4 runs (112 atoms): 172 to 248 s each on 8 vCPUs (AMD EPYC 9755).", "r²SCAN relaxation of an element's crystal in our DFT code, 2 runs (1 atoms): 10 to 20 s each on 8 vCPUs (AMD EPYC).", "PBEsol relaxation of an element's crystal in our DFT code, 2 runs (1 atoms): 7 to 20 s each on 8 vCPUs (AMD EPYC).", "RPBE relaxation of an element's crystal in our DFT code, 2 runs (1 atoms): 7 to 13 s each on 8 vCPUs (AMD EPYC)."]}